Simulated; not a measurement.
{"material": "amorphous Si₀.₈Ga₀.₂O₁.₉ on GaP", "family": "amorphous insulators on silicon, germanium and other cubic channels", "design": {"channel": "GaP", "host": "Si", "guest": "Ga", "share": 0.2, "nitrogen": 0}, "what": "one periodic stack of amorphous Si₀.₈Ga₀.₂O₁.₉ and GaP(001), with two interfaces", "formula": "Ga58O107P40Si40", "method": "A stack is periodic, with two abrupt interfaces on GaP(001), and has no native oxide, interlayer, hydrogen or fixed charge. Both of the channel's faces end in Ga. The insulator has just enough extra anions to take the electrons of the faces' cut bonds. The insulator was melted and quenched between the faces by the learned potential PET-MAD, with every mass set to 25 u, under restraints that keep the channel whole, its back bonds free of anions, the anions apart and the film unpolarised. Then r²SCAN relaxed it for up to about eight steps at one k-point, with the channel's inner planes held, and lined up the two sides by the potentials at their atoms. The insulator's edges are medians over 6 cells of the glass alone, which PET-MAD quenched and r²SCAN relaxed. They are from PBE0 with 1/ε∞ of exact exchange, in one snapshot of PET-MAD's zero-point and 300 K vibrations. The channel's edges are HSE06's at r²SCAN's lattice, with the valence edge raised as spin–orbit coupling raises r²SCAN's. The code is our DFT code, but for the channel's lattice and spin–orbit shift and the glass's ε∞, which are VASP's.", "check_against_measurements": {"summary": "This method failed its check, against internal photoemission from one group on 12 channels and photoemission from seven groups on silicon. Between channels, a change in the insulator's conduction edge over the channel's valence edge was 0.68 eV off (root mean square), where 0.5 was allowed and predicting no change gives 0.70. A change of insulator was 0.69 eV off for electrons, against 0.64, and 0.87 for holes, against 0.92. Without silica, both were about twice as far off as predicting no change. Against internal photoemission, the conduction edges of insulators other than silica lay 0.5 eV too low on silicon, on average, and 0.5 eV too high on germanium. Barriers for holes were 0.7 eV too high on average, and Al₂O₃'s and HfO₂'s on silicon 0.9 to 2.3 eV too high. Nine of the alloy channels weren't compared, SiGe among them. The channel's gap, which the barrier for electrons subtracts, is unchecked, as are the density, the permittivity and the bonds.", "properties": {}}, "caveats": ["The potential feels no long-range field, and it sets where the ions near the interface end up, and so the interface's dipole. Melting eight pairs again in r²SCAN moved their mean barriers by up to 0.7 eV, and the standard errors leave that out.", "A stack has a gap if r²SCAN gives it over 0.3 eV at its one k-point. The others are averaged in, and the mean is unsound if they are the majority.", "By our own rule, a cell is partly crystallised if its cations' strongest Bragg peak is over half a perfect crystal's. Glassy ones have 0.15 to 0.4 of it, and some lie between.", "The hybrid's gaps of these glasses can miss those of real films by about 2 eV either way. Silica's is 9.9 eV against a measured 8.9 (Afanas'ev and Stesmans, 2000)."], "this_stack": {"electron_barrier_ev": 1.86, "hole_barrier_ev": 4.124, "r2scan_gap_at_one_k_point_ev": 2.058}, "mean_of_all_stacks": {"electron_barrier_ev": 2.387, "hole_barrier_ev": 3.596, "percent_with_a_gap": 80.0}, "partly_crystallised": false, "strongest_bragg_peak_of_the_cations": 0.177, "mean_atom_of_the_channel_faces": {"bonds_to_insulator_anions": 1.938, "bonds_to_insulator_cations": 0.062, "bonds_along_the_face": 0.0, "share_with_under_four_bonds": 0.188}, "largest_force_left_ev_angstrom": 0.135, "quench_ps": 13.8, "structure_from_learned_potential": {"lattice_angstrom": [[10.9, 0.0, 0.0], [0.0, 10.9, 0.0], [0.0, 0.0, 34.877]], "sites_fractional": [["Ga", 0.0008, 0.9975, 0.3853], ["Ga", 0.2002, 0.2002, 0.3819], ["Ga", 0.9517, 0.447, 0.3937], ["Ga", 0.2537, 0.7462, 0.3944], ["Ga", 0.5279, 0.0163, 0.3903], ["Ga", 0.7317, 0.2289, 0.384], ["Ga", 0.5233, 0.5078, 0.3938], ["Ga", 0.7467, 0.7579, 0.3899], ["P", 0.1112, 0.3673, 0.3521], ["P", 0.3736, 0.1181, 0.3533], ["P", 0.1332, 0.8655, 0.3519], ["P", 0.377, 0.6192, 0.3561], ["P", 0.6199, 0.3753, 0.3503], ["P", 0.8726, 0.1194, 0.3473], ["P", 0.6257, 0.8756, 0.3487], ["P", 0.8716, 0.6145, 0.3559], ["Ga", 0.995, 0.2459, 0.3104], ["Ga", 0.2514, 0.995, 0.3124], ["Ga", 0.9996, 0.7412, 0.3148], ["Ga", 0.2466, 0.4977, 0.3145], ["Ga", 0.4941, 0.2483, 0.3131], ["Ga", 0.7486, 0.9963, 0.3104], ["Ga", 0.497, 0.7478, 0.3133], ["Ga", 0.7482, 0.5006, 0.313], ["P", 0.125, 0.125, 0.2735], ["P", 0.375, 0.375, 0.2735], ["P", 0.125, 0.625, 0.2735], ["P", 0.375, 0.875, 0.2735], ["P", 0.625, 0.125, 0.2735], ["P", 0.875, 0.375, 0.2735], ["P", 0.625, 0.625, 0.2735], ["P", 0.875, 0.875, 0.2735], ["Ga", 0.0, 0.0, 0.2344], ["Ga", 0.25, 0.25, 0.2344], ["Ga", 0.0, 0.5, 0.2344], ["Ga", 0.25, 0.75, 0.2344], ["Ga", 0.5, 0.0, 0.2344], ["Ga", 0.75, 0.25, 0.2344], ["Ga", 0.5, 0.5, 0.2344], ["Ga", 0.75, 0.75, 0.2344], ["P", 0.125, 0.375, 0.1953], ["P", 0.375, 0.125, 0.1953], ["P", 0.125, 0.875, 0.1953], ["P", 0.375, 0.625, 0.1953], ["P", 0.625, 0.375, 0.1953], ["P", 0.875, 0.125, 0.1953], ["P", 0.625, 0.875, 0.1953], ["P", 0.875, 0.625, 0.1953], ["Ga", 0.0, 0.25, 0.1563], ["Ga", 0.25, 0.0, 0.1563], ["Ga", 0.0, 0.75, 0.1563], ["Ga", 0.25, 0.5, 0.1563], ["Ga", 0.5, 0.25, 0.1563], ["Ga", 0.75, 0.0, 0.1563], ["Ga", 0.5, 0.75, 0.1563], ["Ga", 0.75, 0.5, 0.1563], ["P", 0.125, 0.125, 0.1172], ["P", 0.375, 0.375, 0.1172], ["P", 0.125, 0.625, 0.1172], ["P", 0.375, 0.875, 0.1172], ["P", 0.625, 0.125, 0.1172], ["P", 0.875, 0.375, 0.1172], ["P", 0.625, 0.625, 0.1172], ["P", 0.875, 0.875, 0.1172], ["Ga", 0.003, 0.9993, 0.0791], ["Ga", 0.2564, 0.2465, 0.0772], ["Ga", 0.9995, 0.502, 0.0795], ["Ga", 0.262, 0.7413, 0.0781], ["Ga", 0.5055, 0.9958, 0.0769], ["Ga", 0.7498, 0.253, 0.0791], ["Ga", 0.5016, 0.498, 0.0772], ["Ga", 0.7518, 0.7537, 0.0762], ["P", 0.1441, 0.3927, 0.0417], ["P", 0.3891, 0.1221, 0.0367], ["P", 0.127, 0.8624, 0.0434], ["P", 0.3983, 0.6295, 0.0346], ["P", 0.6311, 0.3775, 0.0382], ["P", 0.895, 0.1496, 0.0418], ["P", 0.6439, 0.8959, 0.0328], ["P", 0.8707, 0.6177, 0.0411], ["Ga", 0.9974, 0.3091, 0.0037], ["Ga", 0.2362, 0.0033, 0.009], ["Ga", 0.0153, 0.7257, 0.0045], ["Ga", 0.2417, 0.5306, 0.9985], ["Ga", 0.5392, 0.2416, 0.9955], ["Ga", 0.7768, 0.0525, 0.9969], ["Ga", 0.536, 0.7556, 0.9936], ["Ga", 0.7414, 0.5087, 0.9938], ["O", 0.3824, 0.4673, 0.5929], ["O", 0.3981, 0.1614, 0.7238], ["O", 0.5714, 0.5392, 0.6753], ["O", 0.4802, 0.3788, 0.9035], ["O", 0.0491, 0.9852, 0.6368], ["Ga", 0.0443, 0.1741, 0.5724], ["O", 0.7662, 0.5405, 0.6275], ["O", 0.0786, 0.1027, 0.9023], ["O", 0.2481, 0.1391, 0.5076], ["O", 0.3454, 0.9237, 0.7217], ["O", 0.6215, 0.1377, 0.4085], ["O", 0.582, 0.4418, 0.5524], ["O", 0.2872, 0.4999, 0.7923], ["Si", 0.6842, 0.9567, 0.8984], ["O", 0.6446, 0.4492, 0.9525], ["O", 0.1035, 0.1058, 0.4098], ["Si", 0.6586, 0.6199, 0.6471], ["O", 0.4125, 0.7836, 0.9592], ["O", 0.1794, 0.7236, 0.5202], ["O", 0.1392, 0.9062, 0.8095], ["O", 0.6464, 0.6209, 0.4117], ["O", 0.861, 0.9112, 0.4995], ["Si", 0.8262, 0.4133, 0.7768], ["O", 0.4962, 0.6147, 0.9146], ["Si", 0.8594, 0.7592, 0.6883], ["O", 0.3859, 0.302, 0.8232], ["O", 0.2999, 0.0141, 0.9082], ["O", 0.9044, 0.4336, 0.9768], ["O", 0.5399, 0.1794, 0.6607], ["Si", 0.0452, 0.1131, 0.9477], ["O", 0.475, 0.0766, 0.864], ["O", 0.8897, 0.8092, 0.8515], ["O", 0.6238, 0.9645, 0.4883], ["O", 0.9807, 0.2879, 0.4755], ["O", 0.7523, 0.0774, 0.5396], ["Si", 0.1779, 0.0117, 0.5181], ["Ga", 0.7191, 0.4476, 0.5228], ["O", 0.6048, 0.1784, 0.7971], ["O", 0.9378, 0.3802, 0.6311], ["O", 0.91, 0.801, 0.9713], ["O", 0.4947, 0.5217, 0.8277], ["O", 0.393, 0.5698, 0.7269], ["Si", 0.8398, 0.2607, 0.464], ["Si", 0.9816, 0.8719, 0.6148], ["Si", 0.0605, 0.4151, 0.4734], ["O", 0.2732, 0.2491, 0.9004], ["O", 0.8604, 0.3478, 0.9101], ["Ga", 0.7886, 0.2059, 0.9274], ["O", 0.6786, 0.171, 0.9711], ["O", 0.5321, 0.7271, 0.4739], ["O", 0.5926, 0.8595, 0.752], ["O", 0.7262, 0.0641, 0.7423], ["O", 0.9891, 0.6854, 0.7883], ["O", 0.7204, 0.8161, 0.4402], ["O", 0.218, 0.0754, 0.6825], ["O", 0.0126, 0.5056, 0.5066], ["O", 0.8616, 0.9275, 0.5934], ["O", 0.2725, 0.4778, 0.8659], ["O", 0.6815, 0.6889, 0.8258], ["Si", 0.8088, 0.4113, 0.6102], ["Si", 0.7273, 0.9167, 0.7491], ["O", 0.1232, 0.6259, 0.9805], ["O", 0.4975, 0.2463, 0.59], ["Si", 0.5849, 0.8577, 0.4585], ["O", 0.2551, 0.6663, 0.9106], ["O", 0.0789, 0.8073, 0.5866], ["O", 0.8056, 0.2758, 0.7656], ["O", 0.2485, 0.7337, 0.4447], ["O", 0.826, 0.8722, 0.7167], ["Si", 0.3622, 0.4448, 0.8283], ["Ga", 0.0262, 0.4656, 0.5554], ["O", 0.2786, 0.4511, 0.9421], ["Si", 0.29, 0.0584, 0.7227], ["O", 0.4151, 0.3682, 0.6863], ["O", 0.0142, 0.2034, 0.6805], ["O", 0.9445, 0.475, 0.76], ["O", 0.1531, 0.927, 0.4808], ["O", 0.2146, 0.11, 0.8398], ["O", 0.688, 0.6804, 0.9744], ["O", 0.5764, 0.6831, 0.6143], ["O", 0.3105, 0.7278, 0.5853], ["O", 0.893, 0.1703, 0.5923], ["Si", 0.2955, 0.6068, 0.7602], ["O", 0.7294, 0.472, 0.8042], ["Si", 0.238, 0.2834, 0.517], ["Si", 0.8049, 0.7334, 0.947], ["Ga", 0.4589, 0.1529, 0.8193], ["O", 0.4144, 0.8253, 0.8835], ["O", 0.8556, 0.6032, 0.9281], ["Ga", 0.0041, 0.8219, 0.8152], ["O", 0.1232, 0.2059, 0.6215], ["O", 0.9351, 0.6573, 0.7131], ["O", 0.201, 0.3675, 0.4809], ["Si", 0.4351, 0.9716, 0.8931], ["Si", 0.2263, 0.022, 0.8019], ["O", 0.1262, 0.0184, 0.972], ["O", 0.9405, 0.7856, 0.6504], ["O", 0.3771, 0.9978, 0.7984], ["O", 0.8341, 0.3209, 0.4185], ["Si", 0.3627, 0.3283, 0.9273], ["O", 0.8114, 0.1146, 0.4645], ["Si", 0.0128, 0.6126, 0.7498], ["O", 0.5543, 0.969, 0.9219], ["O", 0.7489, 0.0878, 0.8941], ["O", 0.5, 0.4937, 0.4459], ["O", 0.7441, 0.3172, 0.4931], ["Si", 0.2181, 0.1184, 0.8865], ["O", 0.7258, 0.715, 0.675], ["O", 0.6066, 0.2748, 0.7262], ["Si", 0.1483, 0.7757, 0.4771], ["O", 0.4069, 0.262, 0.9653], ["O", 0.7955, 0.8803, 0.79], ["Si", 0.2079, 0.5261, 0.9053], ["Si", 0.604, 0.2037, 0.6196], ["Si", 0.1002, 0.1022, 0.6577], ["O", 0.0163, 0.7321, 0.4624], ["O", 0.6649, 0.906, 0.8549], ["Si", 0.5766, 0.4894, 0.9135], ["Ga", 0.2289, 0.4906, 0.6232], ["Si", 0.2058, 0.7927, 0.561], ["O", 0.1982, 0.0833, 0.7599], ["O", 0.0505, 0.4816, 0.4328], ["Si", 0.6774, 0.193, 0.7583], ["O", 0.1584, 0.4051, 0.6624], ["O", 0.0724, 0.2516, 0.9612], ["Ga", 0.8917, 0.8358, 0.4556], ["Ga", 0.4252, 0.6346, 0.6049], ["O", 0.3433, 0.7325, 0.7787], ["O", 0.7059, 0.5696, 0.4879], ["O", 0.9015, 0.8776, 0.4045], ["O", 0.3678, 0.328, 0.533], ["Si", 0.9254, 0.4675, 0.9295], ["O", 0.2547, 0.93, 0.5492], ["O", 0.1236, 0.3072, 0.5495], ["Si", 0.5978, 0.6008, 0.4583], ["O", 0.4863, 0.9083, 0.4278], ["O", 0.0623, 0.4936, 0.9105], ["O", 0.7031, 0.3151, 0.6207], ["Si", 0.761, 0.0183, 0.4976], ["O", 0.3437, 0.5828, 0.6528], ["Si", 0.3935, 0.7231, 0.9168], ["Si", 0.4625, 0.3693, 0.5659], ["Si", 0.7984, 0.0593, 0.583], ["O", 0.7509, 0.8405, 0.9201], ["Si", 0.4292, 0.5156, 0.6861], ["Si", 0.4887, 0.2459, 0.6987], ["Si", 0.0508, 0.3146, 0.6509], ["Ga", 0.4295, 0.8647, 0.7623], ["O", 0.157, 0.6038, 0.7406], ["O", 0.6702, 0.505, 0.8771], ["O", 0.6762, 0.0792, 0.6092], ["O", 0.8959, 0.0912, 0.9546], ["O", 0.0532, 0.0495, 0.5401], ["O", 0.1117, 0.5402, 0.5914], ["Si", 0.6375, 0.5508, 0.8343], ["O", 0.8485, 0.4341, 0.5645], ["Si", 0.7554, 0.8179, 0.8311]]}, "structure_after_r2scan": {"lattice_angstrom": [[10.9, 0.0, 0.0], [0.0, 10.9, 0.0], [0.0, 0.0, 34.877]], "sites_fractional": [["Ga", 0.9972, 0.998, 0.3855], ["Ga", 0.1956, 0.2027, 0.3824], ["Ga", 0.9428, 0.4503, 0.3931], ["Ga", 0.2491, 0.752, 0.3968], ["Ga", 0.5196, 0.0185, 0.388], ["Ga", 0.726, 0.2301, 0.3838], ["Ga", 0.5204, 0.5116, 0.3932], ["Ga", 0.7427, 0.7625, 0.3902], ["P", 0.1071, 0.3706, 0.353], ["P", 0.3678, 0.1222, 0.3523], ["P", 0.1305, 0.8667, 0.3523], ["P", 0.372, 0.6241, 0.3572], ["P", 0.6168, 0.3778, 0.3501], ["P", 0.87, 0.1219, 0.3479], ["P", 0.6232, 0.8775, 0.3481], ["P", 0.8672, 0.618, 0.3556], ["Ga", 0.9951, 0.246, 0.3107], ["Ga", 0.249, 0.9946, 0.3122], ["Ga", 0.9983, 0.7413, 0.3147], ["Ga", 0.2454, 0.4984, 0.315], ["Ga", 0.4933, 0.2487, 0.3127], ["Ga", 0.7487, 0.9973, 0.3103], ["Ga", 0.4953, 0.7474, 0.3134], ["Ga", 0.7474, 0.5009, 0.3127], ["P", 0.125, 0.125, 0.2735], ["P", 0.375, 0.375, 0.2735], ["P", 0.125, 0.625, 0.2735], ["P", 0.375, 0.875, 0.2735], ["P", 0.625, 0.125, 0.2735], ["P", 0.875, 0.375, 0.2735], ["P", 0.625, 0.625, 0.2735], ["P", 0.875, 0.875, 0.2735], ["Ga", 0.0, 0.0, 0.2344], ["Ga", 0.25, 0.25, 0.2344], ["Ga", 0.0, 0.5, 0.2344], ["Ga", 0.25, 0.75, 0.2344], ["Ga", 0.5, 0.0, 0.2344], ["Ga", 0.75, 0.25, 0.2344], ["Ga", 0.5, 0.5, 0.2344], ["Ga", 0.75, 0.75, 0.2344], ["P", 0.125, 0.375, 0.1953], ["P", 0.375, 0.125, 0.1953], ["P", 0.125, 0.875, 0.1953], ["P", 0.375, 0.625, 0.1953], ["P", 0.625, 0.375, 0.1953], ["P", 0.875, 0.125, 0.1953], ["P", 0.625, 0.875, 0.1953], ["P", 0.875, 0.625, 0.1953], ["Ga", 0.0, 0.25, 0.1563], ["Ga", 0.25, 0.0, 0.1563], ["Ga", 0.0, 0.75, 0.1563], ["Ga", 0.25, 0.5, 0.1563], ["Ga", 0.5, 0.25, 0.1563], ["Ga", 0.75, 0.0, 0.1563], ["Ga", 0.5, 0.75, 0.1563], ["Ga", 0.75, 0.5, 0.1563], ["P", 0.125, 0.125, 0.1172], ["P", 0.375, 0.375, 0.1172], ["P", 0.125, 0.625, 0.1172], ["P", 0.375, 0.875, 0.1172], ["P", 0.625, 0.125, 0.1172], ["P", 0.875, 0.375, 0.1172], ["P", 0.625, 0.625, 0.1172], ["P", 0.875, 0.875, 0.1172], ["Ga", 0.0016, 0.0002, 0.0791], ["Ga", 0.255, 0.2467, 0.0775], ["Ga", 0.9978, 0.5034, 0.0795], ["Ga", 0.2589, 0.7427, 0.0781], ["Ga", 0.504, 0.9959, 0.0771], ["Ga", 0.7475, 0.2545, 0.0792], ["Ga", 0.4997, 0.4989, 0.0776], ["Ga", 0.7504, 0.7539, 0.0763], ["P", 0.1394, 0.3904, 0.0417], ["P", 0.383, 0.1187, 0.0369], ["P", 0.1209, 0.8601, 0.0428], ["P", 0.3919, 0.6274, 0.0349], ["P", 0.6244, 0.3755, 0.0382], ["P", 0.8908, 0.149, 0.0418], ["P", 0.6395, 0.8935, 0.0329], ["P", 0.865, 0.6151, 0.0409], ["Ga", 0.9885, 0.3096, 0.0042], ["Ga", 0.2295, 0.0012, 0.0085], ["Ga", 0.0073, 0.7237, 0.0039], ["Ga", 0.2343, 0.528, 0.9988], ["Ga", 0.5272, 0.2368, 0.997], ["Ga", 0.768, 0.0502, 0.9983], ["Ga", 0.5264, 0.7531, 0.9947], ["Ga", 0.7301, 0.5058, 0.9939], ["O", 0.3518, 0.4913, 0.5925], ["O", 0.3699, 0.1651, 0.7245], ["O", 0.539, 0.542, 0.6744], ["O", 0.4662, 0.375, 0.9033], ["O", 0.0108, 0.9992, 0.6389], ["Ga", 0.012, 0.1906, 0.5722], ["O", 0.7314, 0.5579, 0.6257], ["O", 0.0616, 0.1019, 0.9029], ["O", 0.2225, 0.154, 0.5099], ["O", 0.3114, 0.9295, 0.7219], ["O", 0.6141, 0.1378, 0.407], ["O", 0.5574, 0.4542, 0.5534], ["O", 0.262, 0.5037, 0.7929], ["Si", 0.6658, 0.9564, 0.9008], ["O", 0.6346, 0.4465, 0.9516], ["O", 0.0987, 0.1079, 0.4097], ["Si", 0.6248, 0.6307, 0.6481], ["O", 0.4027, 0.7809, 0.9599], ["O", 0.1565, 0.7394, 0.5232], ["O", 0.1051, 0.9163, 0.8089], ["O", 0.6417, 0.6259, 0.412], ["O", 0.8374, 0.9246, 0.5004], ["Si", 0.8002, 0.4186, 0.7752], ["O", 0.4829, 0.6108, 0.915], ["Si", 0.827, 0.766, 0.6888], ["O", 0.3607, 0.3026, 0.8221], ["O", 0.2802, 0.0085, 0.9075], ["O", 0.8929, 0.4333, 0.9772], ["O", 0.5127, 0.1914, 0.6623], ["Si", 0.0318, 0.1127, 0.9485], ["O", 0.4544, 0.0739, 0.8639], ["O", 0.8631, 0.8067, 0.8511], ["O", 0.6022, 0.9748, 0.4859], ["O", 0.9616, 0.3011, 0.4766], ["O", 0.7206, 0.0932, 0.5383], ["Si", 0.1496, 0.0277, 0.5199], ["Ga", 0.6949, 0.4579, 0.5235], ["O", 0.5801, 0.1807, 0.7981], ["O", 0.9033, 0.3963, 0.6343], ["O", 0.9, 0.7979, 0.9707], ["O", 0.4711, 0.5217, 0.8274], ["O", 0.367, 0.579, 0.7282], ["Si", 0.8215, 0.2731, 0.4643], ["Si", 0.9421, 0.8894, 0.6153], ["Si", 0.0393, 0.4297, 0.4742], ["O", 0.2598, 0.2451, 0.9017], ["O", 0.8467, 0.3454, 0.9108], ["Ga", 0.7755, 0.2043, 0.9291], ["O", 0.6685, 0.1688, 0.9729], ["O", 0.5169, 0.7341, 0.4723], ["O", 0.5609, 0.8655, 0.7522], ["O", 0.6964, 0.0688, 0.7425], ["O", 0.9534, 0.6979, 0.7845], ["O", 0.7065, 0.8255, 0.4398], ["O", 0.1861, 0.0866, 0.6829], ["O", 0.9888, 0.5203, 0.507], ["O", 0.8259, 0.9478, 0.5931], ["O", 0.2534, 0.4756, 0.8665], ["O", 0.6519, 0.692, 0.8261], ["Si", 0.7782, 0.4266, 0.611], ["Si", 0.6962, 0.9218, 0.7502], ["O", 0.1158, 0.623, 0.9805], ["O", 0.4615, 0.27, 0.5939], ["Si", 0.5686, 0.8645, 0.4567], ["O", 0.2432, 0.6636, 0.9117], ["O", 0.0392, 0.8246, 0.5872], ["O", 0.7791, 0.2805, 0.7653], ["O", 0.2311, 0.7466, 0.4472], ["O", 0.7965, 0.8752, 0.7186], ["Si", 0.339, 0.4454, 0.8282], ["Ga", 0.9981, 0.4806, 0.5558], ["O", 0.2663, 0.448, 0.9426], ["Si", 0.259, 0.0656, 0.7229], ["O", 0.3822, 0.3751, 0.6888], ["O", 0.9835, 0.2177, 0.682], ["O", 0.9162, 0.4818, 0.7576], ["O", 0.1323, 0.9401, 0.4828], ["O", 0.1929, 0.1146, 0.8404], ["O", 0.6777, 0.6763, 0.9756], ["O", 0.5404, 0.7039, 0.618], ["O", 0.2688, 0.7487, 0.5919], ["O", 0.8592, 0.1899, 0.5911], ["Si", 0.2673, 0.612, 0.7613], ["O", 0.7038, 0.479, 0.8021], ["Si", 0.2125, 0.2987, 0.5188], ["Si", 0.7919, 0.7311, 0.9476], ["Ga", 0.4338, 0.1533, 0.8201], ["O", 0.4009, 0.8219, 0.8842], ["O", 0.8413, 0.6016, 0.9277], ["Ga", 0.9716, 0.8291, 0.8136], ["O", 0.0877, 0.2185, 0.6224], ["O", 0.9131, 0.6638, 0.7098], ["O", 0.1794, 0.3828, 0.4824], ["Si", 0.4173, 0.9689, 0.8934], ["Si", 0.1977, 0.0282, 0.8021], ["O", 0.1166, 0.021, 0.9726], ["O", 0.8957, 0.8012, 0.6496], ["O", 0.3481, 0.0014, 0.7982], ["O", 0.8213, 0.3284, 0.4185], ["Si", 0.3503, 0.3251, 0.928], ["O", 0.7923, 0.1272, 0.4646], ["Si", 0.9846, 0.6191, 0.7478], ["O", 0.5341, 0.9713, 0.9232], ["O", 0.7315, 0.0866, 0.8958], ["O", 0.4925, 0.4989, 0.4454], ["O", 0.7244, 0.3306, 0.4929], ["Si", 0.2005, 0.117, 0.8871], ["O", 0.6926, 0.7165, 0.6786], ["O", 0.5764, 0.2818, 0.7281], ["Si", 0.1293, 0.7886, 0.4792], ["O", 0.3959, 0.2621, 0.9663], ["O", 0.7629, 0.8866, 0.7913], ["Si", 0.1938, 0.5242, 0.9066], ["Si", 0.5719, 0.2218, 0.621], ["Si", 0.0669, 0.1153, 0.6588], ["O", 0.9976, 0.7436, 0.465], ["O", 0.6411, 0.9062, 0.8574], ["Si", 0.5631, 0.4853, 0.9133], ["Ga", 0.1978, 0.5053, 0.624], ["Si", 0.1708, 0.8109, 0.5641], ["O", 0.1694, 0.0919, 0.7604], ["O", 0.0326, 0.4947, 0.4334], ["Si", 0.6501, 0.1978, 0.7591], ["O", 0.1282, 0.4171, 0.6628], ["O", 0.0578, 0.2523, 0.9609], ["Ga", 0.8746, 0.8482, 0.457], ["Ga", 0.3896, 0.6562, 0.6081], ["O", 0.3112, 0.7393, 0.7795], ["O", 0.6905, 0.582, 0.4895], ["O", 0.893, 0.883, 0.4055], ["O", 0.342, 0.3441, 0.5346], ["Si", 0.9112, 0.4659, 0.93], ["O", 0.2204, 0.9484, 0.5529], ["O", 0.0974, 0.3232, 0.551], ["Si", 0.5868, 0.6086, 0.458], ["O", 0.4714, 0.9101, 0.4249], ["O", 0.0483, 0.4924, 0.9112], ["O", 0.6725, 0.3314, 0.6222], ["Si", 0.7372, 0.0312, 0.4968], ["O", 0.3113, 0.5921, 0.6551], ["Si", 0.3816, 0.7203, 0.9178], ["Si", 0.4341, 0.3897, 0.5674], ["Si", 0.764, 0.0792, 0.582], ["O", 0.7323, 0.8395, 0.922], ["Si", 0.3982, 0.5222, 0.6873], ["Si", 0.459, 0.2538, 0.7005], ["Si", 0.0185, 0.3284, 0.652], ["Ga", 0.3975, 0.8704, 0.7624], ["O", 0.1299, 0.6076, 0.7413], ["O", 0.6522, 0.5025, 0.8757], ["O", 0.6412, 0.0988, 0.6077], ["O", 0.8836, 0.0881, 0.9554], ["O", 0.0214, 0.0677, 0.5394], ["O", 0.0786, 0.5541, 0.593], ["Si", 0.6137, 0.5518, 0.8339], ["O", 0.8217, 0.4461, 0.5656], ["Si", 0.7273, 0.8193, 0.8322]]}, "definitions": "The barrier for holes is the channel's valence edge less the insulator's, and that for electrons is the insulator's conduction edge less the channel's. By our own rule, the glass's valence edge passes over one filled level for every 20 anions, which in oxides usually puts it 0.2 to 0.7 eV under the highest, and with nitrogen can put it further. Its conduction edge passes over up to as many empty levels that are spread over fewer than ten atoms.", "run_times": ["r²SCAN and HSE06 on the channel's crystal in our DFT code (8 atoms): 15 s on 16 vCPUs (AMD EPYC).", "melt, quench and vibrations of the glass with PET-MAD, 6 runs (116 atoms): 928 to 2,333 s each on 4 vCPUs (AMD EPYC, Intel Xeon).", "r²SCAN relaxation of the glass in our DFT code, 6 runs (116 atoms): 116 to 770 s each on 16 vCPUs (AMD EPYC, Intel Xeon).", "levels of the glass in our DFT code, once with HSE06 and twice with dielectric-dependent PBE0, 6 runs (116 atoms): 387 to 1,150 s each on 16 vCPUs (AMD EPYC, Intel Xeon).", "melt and quench of the insulator on the channel with PET-MAD, 10 runs (245 atoms): 624 to 1,297 s each on 16 vCPUs (AMD EPYC, Intel Xeon).", "r²SCAN relaxation of the stack in our DFT code, 10 runs (245 atoms): 139 to 278 s each on 16 vCPUs (AMD EPYC)."]}